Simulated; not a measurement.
{"formula": "ScZrCo2Al", "space_group": "Imm2", "property": "surface energy and work function", "of": {"face": "(0 0 1)", "terminations": ["half a plane of Sc, with Co2Al at 1.56 Å beneath it as cut", "half a plane of Sc, with Zr at 0.61 Å beneath it as cut"]}, "method": {"name": "r²SCAN on a slab", "program": "dft", "known_error": "In our r²SCAN tests on four faces of Fe and Ni, work functions were 0.25 to 1.0 eV too low, and Fe's mean surface energy matched measurement; other magnets' are untested."}, "notes": ["The slab was started in the crystal's magnetic order, and no other was tried at the face.", "The surface stress is rough: in our test on one face of a metal, it went from 0.8 to 1.9 N/m with the mesh and the thickness.", "The moments are sizes, for each element's outermost atoms, however deep those lie. Each is within a sphere whose radius is about 0.4 of its atom's shortest bond, so a change in that bond at the face changes the value by that alone.", "The cut leaves half of one plane on each side, and a face that ends in a whole plane can have very different values.", "The cut breaks 14.1 Sc–Co (2.63 to 2.82 Å), 11.8 Sc–Zr (3.14 to 3.36 Å), 9.4 Sc–Al (3.01 Å), 9.4 Zr–Al (3.00 Å) and 9.4 Zr–Co (2.62 Å) bonds per nm², for the two new faces together.", "The slab's two sides differ, so its energy and stress are their means, and any pair of numbers is in the order of the terminations.", "The slab is bare and stoichiometric. A learned potential (PET-OMat) chose its cut and starting positions, from which r²SCAN relaxed it, with its middle held. A reconstruction may have been missed, and no other thickness was tried.", "The remaining notes are on the crystal's structure and ground state.", "r²SCAN puts the magnetic metals Cr, Fe and Co too low in energy beside many of their compounds, so one that has been made can seem unstable, most of all where that element is among its competing phases.", "r²SCAN can give a metal moments that are too large, or that the real one lacks, and can choose the wrong order."], "caution": "The crystal's structure or ground state is in some doubt; see the notes after the results.", "structure": {"cell": {"a": 4.129, "b": 5.146, "c": 7.513}, "sites": [["Sc", "2a", 0, 0, 0], ["Zr", "2a", 0, 0, 0.4185], ["Co", "4d", 0, 0.2831, 0.7079], ["Al", "2b", 0, 0.5, 0.2075]], "relaxed_in": "r²SCAN", "starting_structure": "a calculated one from the Open Quantum Materials Database", "slab": {"atoms": 30, "thickness_A": 11.3, "surface_cell": {"a": 4.13, "b": 10.29, "gamma": 90.0}}}, "values": {"mean_surface_energy_J_per_m2": 1.89, "work_function_eV": [3.29, 3.36], "mean_tensile_surface_stress_averaged_over_directions_N_per_m": 2.3, "outer_atoms_move_out_from_slab_middle_A": [{"Sc": -0.12}, {"Sc": -0.07}], "moment_within_spheres_of_topmost_atoms_μB": [{"Co": 1.4}, {"Co": {"least": 0.18, "greatest": 1.06}}], "their_moment_within_spheres_in_the_crystal_μB": [{"Co": 0.8}, {"Co": 0.8}]}, "ground_state": {"method": "r²SCAN", "program": "dft", "energy_above_hull_meV_per_atom": 70, "magnetic_order": "antiferromagnetic", "kind_of_order_is_decided_in_this_method": false}, "notes_on_the_results": {"notes": ["Another cut of this face gives 1.92 J/m², as the mean of its two sides.", "The remaining notes are on the crystal's structure and ground state.", "The magnetic order is undecided, since the lowest states are too close to rank with confidence."]}, "run_times": {"this_property": ["The learned potential PET-OMat, first guess at the structure, which DFT may not use (10 atoms): 12 s on 4 vCPUs (AMD EPYC).", "The learned potential PET-OMat, screening and relaxations of candidate slabs, 3 runs (at most 96 atoms): from 37 s (1 face) to 2.9 min (12 faces) on 16 vCPUs, summing to 4.8 min.", "r²SCAN relaxation in a fixed cell, 5 runs (spin-polarised, cell with vacuum): from 93 s (30 atoms, 40 k-points, 5 steps) to 6.2 min (30 atoms, 36 k-points, 7 steps) on 16 vCPUs, summing to 16 min.", "r²SCAN single point, 8 runs (spin-polarised): from 70 s (30 atoms, 84 k-points, cell with vacuum) to 7.3 min (30 atoms, 77 k-points, cell with vacuum) on 16 vCPUs, summing to 30 min.", "Together these used 14 vCPU-hours.", "These runs were for 5 cuts of its faces together."]}}